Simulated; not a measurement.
{"formula": "Sr2CoAuN", "space_group": "P4/mmm", "property": "surface energy and work function", "of": {"face": "(0 0 1)", "termination": "half a plane of CoAu, with Sr2N at 1.79 Å beneath it as cut"}, "method": {"name": "r²SCAN on a slab", "program": "dft", "known_error": "In our r²SCAN tests on four faces of Fe and Ni, work functions were 0.25 to 1.0 eV too low, and Fe's mean surface energy matched measurement; other magnets' are untested."}, "notes": ["The slab was started in the crystal's magnetic order, and no other was tried at the face.", "The surface stress is rough: in our test on one face of a metal, it went from 0.8 to 1.9 N/m with the mesh and the thickness.", "The moments are sizes, for each element's outermost atoms, however deep those lie. Each is within a sphere whose radius is about 0.4 of its atom's shortest bond, so a change in that bond at the face changes the value by that alone.", "The cut leaves half of one plane on each side, and a face that ends in a whole plane can have very different values.", "The cut breaks 13.7 Sr–Au (3.24 Å), 13.7 Sr–Co (3.24 Å), 3.4 Au–Au (3.57 Å) and 3.4 Co–N (1.79 Å) bonds per nm², for the two new faces together.", "The slab is bare and stoichiometric. A learned potential (PET-OMat) chose its cut and starting positions, from which r²SCAN relaxed it. A reconstruction may have been missed, and no other thickness was tried.", "The values leave out spin–orbit coupling.", "The remaining notes are on the crystal's structure and ground state.", "r²SCAN can give a metal moments that are too large, or that the real one lacks, and can choose the wrong order."], "values": {"surface_energy_J_per_m2": 1.11, "work_function_eV": 3.57, "tensile_surface_stress_averaged_over_directions_N_per_m": 0.9, "outer_atoms_move_out_from_slab_middle_A": {"Co": -0.07, "Au": 0.09}, "moment_within_spheres_of_topmost_atoms_μB": {"Co": 1.8}, "their_moment_within_spheres_in_the_crystal_μB": {"Co": 1.29}}, "structure": {"cell": {"a": 5.404, "c": 3.571}, "sites": [["Sr", "2e", 0, 0.5, 0.5], ["Co", "1a", 0, 0, 0], ["Au", "1c", 0.5, 0.5, 0], ["N", "1b", 0, 0, 0.5]], "relaxed_in": "r²SCAN", "starting_structure": "a calculated one from the Open Quantum Materials Database", "slab": {"atoms": 40, "thickness_A": 14.3, "surface_cell": {"a": 5.4, "b": 10.81, "gamma": 90.0}}}, "ground_state": {"method": "r²SCAN", "program": "dft", "energy_above_hull_meV_per_atom": 35, "magnetic_order": "antiferromagnetic"}, "notes_on_the_results": {"notes": ["Another cut of this face gives 1.11 J/m², as the mean of its two sides."]}, "run_times": {"this_property": ["The learned potential PET-OMat, first guess at the structure, which DFT may not use (10 atoms): 10 s on 4 vCPUs (Intel Xeon).", "The learned potential PET-OMat, screening and relaxations of candidate slabs, 3 runs (at most 96 atoms): from 55 s (1 face) to 5.2 min (12 faces) on 16 vCPUs (AMD EPYC), summing to 7.9 min.", "r²SCAN relaxation in a fixed cell, 4 runs (spin-polarised, cell with vacuum): from 59 s (20 atoms, 42 k-points, 4 steps) to 8.4 min (40 atoms, 25 k-points, 7 steps) on 16 vCPUs (Intel Xeon), summing to 18 min.", "r²SCAN single point, 8 runs (spin-polarised): from 26 s (10 atoms, 960 k-points) to 14 min (40 atoms, 64 k-points, cell with vacuum) on 16 vCPUs (Intel Xeon), summing to 28 min.", "Together these used 14 vCPU-hours.", "These runs were for 4 cuts of its faces together."]}}